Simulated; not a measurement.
{"molecule": "IrMeF", "what": "How fluoro(methyl)iridium ionises, takes up an electron and breaks into ions, in the gas", "formula": "CH3FIr", "ligands": {"Me": "methyl"}, "about": "Each species is calculated as one molecule in vacuum, in its lowest form found. Molecules are chosen to fill series, and some have never been made.", "note": "IrMeF has 1 further Ir–H contact at a bonding distance (1.93 Å).", "series": ["The ions of MMeF, in the gas", "The ions of IrFX, in the gas", "The ions of IrMeX, in the gas", "The ions of IrMe₂₋ₙFₙ, in the gas", "The ions of IrMeFₙ, in the gas", "Ions by the loss of Me from MMeF, in the gas", "Ions by the loss of X from IrFX, in the gas", "Ions by the loss of Me from IrMeX, in the gas", "Ions by the loss of Me from IrMeFₙ, in the gas", "Ions by the loss of F from MMeF, in the gas", "Ions by the loss of F from IrFX, in the gas", "Ions by the loss of X from IrMeX, in the gas", "Ions by the loss of F from IrMeFₙ, in the gas"], "method": {"program": "PySCF 2.15.1, with density fitting. Our own code converges most of its orbitals, by direct minimisation, moves the atoms, and does some of its sums in a faster order.", "structures": "Relaxed in ωB97X-D3(BJ) and def2-TZVP (def2-SVP on C and H past 12 atoms), with core potentials beyond Kr, and with diffuse s and p functions for an anion. Differences of its forces gave the harmonic vibrations. Hirshfeld's charges and spins rest on spherical, spin-restricted Hartree–Fock atoms in their ground configurations, with fractional fillings.", "search": "A neutral's shapes, conformers and spins were searched with the learned potential OrbMol-v2, and then with DFT. Each ion was relaxed in its likely spins, first in def2-SVP, from the neutral's structure, from forms that the potential proposed and, with up to 8 atoms, from stretched and bent ones. It's the lowest form that any start reached, even if its bonds changed. Other isomers weren't searched for, and may lie lower. For IrMeF⁻, a low form with other bonds that the search had passed over was then tried in ωB97M-V. Whatever its spin, such a further form is given only if, with the shared terms, it's over 0.05 eV below the first in ωB97M-V, and below it in another functional too.", "energies": "Differences of single points on those structures, with all electrons and scalar relativity (X2C), in x2c-TZVPPall with diffuse s, p and d functions (on H, x2c-TZVPall with a diffuse s). Each electronic state is the lowest found in ωB97X-D3(BJ), and the other methods start from it. Open shells are unrestricted, and so is a singlet where that was found to lower it. The main method is ωB97M-V, whose VV10 term is added after convergence, and B2GP-PLYP is a double hybrid. Each species has the spin that is lowest in ωB97M-V, unless all three other functionals put another lower. PBE0, and r²SCAN more so, tend to spread a hole or an extra electron too widely, which makes such ions too stable. An anion counts only if it holds its electron, in ωB97M-V and at its own structure, since the energy of one that doesn't depends on the basis.", "CCSD(T)": "On BHandHLYP's determinant of the same state, in x2c-QZVPPall with diffuse s to f functions (on H, x2c-TZVPPall with diffuse s and p). The empty orbitals are cut to the natural ones with fillings over about 10⁻⁴, and MP2 adds the rest. The valence is correlated, with the outer core of groups 1 to 12 and the filled d shell of groups 13 and 14. It isn't extrapolated to a complete basis.", "shared_terms": "Every method's value includes the same spin–orbit shift, from two-component X2C with Boettger's screening, in a split-valence basis, with 30% exact and 70% non-collinear Slater exchange, whose spin part is scaled where a transition metal's spin would otherwise change. In tests that scaling itself lowered a state by up to 0.14 eV (2% of an ionisation energy), and which states had it isn't recorded. The shift can also miss much of a degenerate level's lowering, which matters most in small radicals of heavy metals. Adiabatic values and thresholds are for 0 K, with the same unscaled zero-point energies. Vertical ones have none. An affinity is positive where the anion lies below the neutral.", "neutrals_whose_search_was_refined_in_PBE0-D3(BJ)_in_dft": ["IrF", "CH3"]}, "checks_against_measurements": ["On 24 measured vertical ionisation energies of transition metals' compounds (d⁰ and d¹⁰ halides and oxides, metallocenes and two carbonyls), ωB97M-V is off by a mean of 0.22 eV (2.3%), which passes the limit of 5% that was set beforehand, as do its trends. It had no case like this one, so this counts as unchecked.", "On 23 measured adiabatic ionisation energies of transition metals' compounds (small oxides, carbonyls, Cp compounds and three monofluorides), ωB97M-V is off by a mean of 0.22 eV (2.9%), which passes the limit of 5% that was set beforehand, as do its trends. It had no case like this one, so this counts as unchecked.", "On 36 measured adiabatic electron affinities of transition metals' compounds (mostly oxides and carbonyls, with only two halides), ωB97M-V is off by a mean of 0.20 eV (9.8%), which passes the limit of 12% that was set beforehand, as do its trends. It had no case like this one, so this counts as unchecked.", "On 14 measured vertical detachment energies (two thirds of them of metal halides' closed-shell anions), ωB97M-V is off by a mean of 0.13 eV (2.7%), but that is too few to judge. It gave no value for 1 more. Its mean signed error is -2.0%, and its largest is 0.22 eV. Its differences between related molecules are 17% off, and 5 of the 5 that are clearly not zero have the right sign. The other methods' mean errors are PBE0-D3(BJ) 11.1% on 14, r²SCAN-D4 15.0% on 14, B2GP-PLYP-D3(BJ) 5.4% on 14, CCSD(T) 1.2% on 14.", "On 16 measured thresholds of dissociative ionisation (of halomethanes, three hydrides and three carbonyls), ωB97M-V is off by a mean of 0.25 eV (2.1%), which passes the limit of 3% that was set beforehand, as do its trends. It had no case like this one, so this counts as unchecked.", "Vertical affinities and the other thresholds have no check of their own."], "check_of_the_search": "120 of these molecules, of up to 25 atoms, were drawn at random and calculated again from other starts, with twice the search. Of 63 main-group ones, 59 kept their ionisation energies and adiabatic affinity within 0.05 eV (about 0.5% of an ionisation energy), and in 1 a value changed by over 0.2 eV or only one search found the ion. Of 57 with a transition metal, 54 kept their ionisation energies and adiabatic affinity within 0.05 eV (about 0.5% of an ionisation energy), and in none a value changed by over 0.2 eV or only one search found the ion.", "check_in_a_second_code": "Psi4 1.11 repeated ωB97M-V's single points for 56 small molecules drawn at random, from its own first guess and with no search for the electronic state. Of 99 adiabatic ionisation energies and affinities, 88 agree within 0.02 eV (about 0.2% of an ionisation energy, or 1% of an affinity), and 9 differ by over 0.1 eV. In 8 of those Psi4's total energies are the higher, as they would be if it stopped in a higher state. The median difference is 0.3 meV. ", "doubts": ["Some of these results are doubtful; see the notes after them."], "ionisation": {"vertical_ionisation_energy": {"eV": {"ωB97M-V": 9.09, "PBE0-D3(BJ)": 9.04, "r²SCAN-D4": 9.01, "B2GP-PLYP-D3(BJ)": 9.19, "CCSD(T)": 9.18}, "agreement": "They agree on its sign, and span 0.18 eV (2% of ωB97M-V's).", "of_which_eV": {"spin–orbit": -0.07}}, "adiabatic_ionisation_energy": {"the_ion_is": "rearranged", "eV": {"ωB97M-V": 8.71, "PBE0-D3(BJ)": 8.59, "r²SCAN-D4": 8.33, "B2GP-PLYP-D3(BJ)": 8.33, "CCSD(T)": 8.41}, "agreement": "They agree on its sign, and span 0.38 eV (4% of ωB97M-V's).", "of_which_eV": {"zero-point": -0.07, "spin–orbit": 0.29}}, "the_ion's_relaxation_from_the_neutral's_structure_in_ωB97M-V_eV": -0.67, "the_orbital_that_is_emptied_in_ωB97M-V": {"percent_on": {"Ir 5d": 86, "F 2p": 11}, "rms_radius_Å": 1.2, "without_that_electron_it_is_a": "triplet"}, "notes": ["IrMeF⁺ has 1 stretched or broken C–H bond (2.25 Å) and 1 new Ir–H contact at a bonding distance (1.80 Å).", "A spectrum is unlikely to show the adiabatic value, since that form is so unlike the neutral, and a barrier may lie between them.", "In the search's def2-SVP, the lowest form with the neutral's bonds is a triplet 0.2 eV higher, which may not be a minimum."]}, "attachment": {"vertical_electron_affinity": {"eV": {"ωB97M-V": 1.52, "PBE0-D3(BJ)": 1.55, "r²SCAN-D4": 1.55, "B2GP-PLYP-D3(BJ)": 1.73, "CCSD(T)": 1.77}, "agreement": "They agree on its sign, and span 0.25 eV (16% of ωB97M-V's).", "of_which_eV": {"spin–orbit": -0.23}}, "adiabatic_electron_affinity": {"the_ion_is": "rearranged", "eV": {"ωB97M-V": 2.06, "PBE0-D3(BJ)": 2.13, "r²SCAN-D4": 2.29, "B2GP-PLYP-D3(BJ)": 2.52, "CCSD(T)": 2.52}, "agreement": "They agree on its sign, and span 0.46 eV (22% of ωB97M-V's).", "of_which_eV": {"zero-point": 0.1, "spin–orbit": -0.32}}, "anion's_vertical_detachment_energy": {"the_ion_is": "rearranged", "eV": {"ωB97M-V": 2.38, "PBE0-D3(BJ)": 2.41, "r²SCAN-D4": 2.41, "B2GP-PLYP-D3(BJ)": 2.84, "CCSD(T)": 2.7}, "agreement": "They agree on its sign, and span 0.46 eV (19% of ωB97M-V's).", "of_which_eV": {"spin–orbit": -0.19}}, "the_ion's_relaxation_from_the_neutral's_structure_in_ωB97M-V_eV": -0.54, "the_extra_electron's_orbital_in_the_relaxed_anion_in_ωB97M-V": {"percent_on": {"Ir 5d": 69, "Ir 6s": 23}, "rms_radius_Å": 1.4, "without_that_electron_it_is_a": "doublet"}, "notes": ["IrMeF⁻ has 1 stretched or broken C–H bond (2.21 Å).", "A spectrum is unlikely to show the adiabatic value, since that form is so unlike the neutral, and a barrier may lie between them.", "In the search's def2-SVP, the lowest form with the neutral's bonds is a singlet 0.7 eV higher, which may not be a minimum."]}, "breaking": {"a_threshold_is": "The least energy that an electron has to bring, for two parts at rest in their lowest forms. An ion can appear later than that, since no barrier or rate of breaking is calculated, and attachment happens only at the molecule's resonances, which aren't calculated either. A negative threshold means that the step gives out energy. To break a bond into neutrals or an ion pair, an electron usually has to excite the molecule first, which can take several eV more than the energy given. Only the breaks that are listed were calculated, and another, such as one within a ligand or the loss of H2 or HX, may need less.", "breaks": [{"parts": [{"species": "IrF", "name": "iridium monofluoride", "spins": {"IrF": "triplet", "IrF⁺": "quartet", "IrF⁻": "quartet"}, "in_ωB97M-V_eV": {"adiabatic ionisation energy": 9.34, "adiabatic electron affinity": 1.61}}, {"species": "CH3", "name": "methyl radical", "spins": {"CH3": "doublet", "CH3⁺": "singlet", "CH3⁻": "singlet"}, "in_ωB97M-V_eV": {"adiabatic ionisation energy": 9.74, "adiabatic electron affinity": 0.05}}], "thresholds": [{"bond dissociation energy at 0 K": "IrMeF → IrF + CH3", "eV": {"ωB97M-V": 2.75, "PBE0-D3(BJ)": 2.86, "r²SCAN-D4": 2.78, "B2GP-PLYP-D3(BJ)": 2.86, "CCSD(T)": 2.9}, "agreement": "They agree on its sign, and span 0.15 eV (5% of ωB97M-V's).", "of_which_eV": {"zero-point": -0.13, "spin–orbit": -0.38}}, {"dissociative ionisation": "e⁻ + IrMeF → IrF⁺ + CH3 + 2 e⁻", "eV": {"ωB97M-V": 12.09, "PBE0-D3(BJ)": 12.2, "r²SCAN-D4": 12.27, "B2GP-PLYP-D3(BJ)": 12.29, "CCSD(T)": 12.28}, "agreement": "They agree on its sign, and span 0.20 eV (2% of ωB97M-V's).", "of_which_eV": {"zero-point": -0.13, "spin–orbit": -0.26}, "dissociation_energy_of_IrMeF⁺_into_these_in_ωB97M-V_eV": 3.38}, {"dissociative ionisation": "e⁻ + IrMeF → IrF + CH3⁺ + 2 e⁻", "eV": {"ωB97M-V": 12.48, "PBE0-D3(BJ)": 12.85, "r²SCAN-D4": 12.93, "B2GP-PLYP-D3(BJ)": 12.64, "CCSD(T)": 12.71}, "agreement": "They agree on its sign, and span 0.45 eV (4% of ωB97M-V's).", "of_which_eV": {"zero-point": -0.09, "spin–orbit": -0.38}, "dissociation_energy_of_IrMeF⁺_into_these_in_ωB97M-V_eV": 3.78}, {"dissociative attachment": "e⁻ + IrMeF → IrF⁻ + CH3", "eV": {"ωB97M-V": 1.14, "PBE0-D3(BJ)": 1.13, "r²SCAN-D4": 0.99, "B2GP-PLYP-D3(BJ)": 1.11, "CCSD(T)": 1.0}, "agreement": "They agree on its sign, and span 0.15 eV (13% of ωB97M-V's).", "of_which_eV": {"zero-point": -0.14, "spin–orbit": 0.01}, "dissociation_energy_of_IrMeF⁻_into_these_in_ωB97M-V_eV": 3.21}, {"dissociative attachment": "e⁻ + IrMeF → IrF + CH3⁻", "eV": {"ωB97M-V": 2.7, "PBE0-D3(BJ)": 2.93, "r²SCAN-D4": 2.91, "B2GP-PLYP-D3(BJ)": 2.91, "CCSD(T)": 2.85}, "agreement": "They agree on its sign, and span 0.23 eV (9% of ωB97M-V's).", "of_which_eV": {"zero-point": -0.16, "spin–orbit": -0.38}, "dissociation_energy_of_IrMeF⁻_into_these_in_ωB97M-V_eV": 4.76}, {"ion pair": "e⁻ + IrMeF → IrF⁻ + CH3⁺ + e⁻", "eV": {"ωB97M-V": 10.88, "PBE0-D3(BJ)": 11.12, "r²SCAN-D4": 11.15, "B2GP-PLYP-D3(BJ)": 10.88, "CCSD(T)": 10.8}, "agreement": "They agree on its sign, and span 0.35 eV (3% of ωB97M-V's).", "of_which_eV": {"zero-point": -0.1, "spin–orbit": 0.01}}]}, {"parts": [{"species": "IrMe", "name": "methyliridium", "spins": {"IrMe": "triplet", "IrMe⁺": "quartet", "IrMe⁻": "doublet"}, "in_ωB97M-V_eV": {"adiabatic ionisation energy": 8.3, "adiabatic electron affinity": 0.97}}, {"species": "F", "name": "fluorine atom", "spins": {"F": "doublet", "F⁺": "triplet", "F⁻": "singlet"}, "in_ωB97M-V_eV": {"adiabatic ionisation energy": 17.43, "adiabatic electron affinity": 3.34}}], "thresholds": [{"bond dissociation energy at 0 K": "IrMeF → IrMe + F", "eV": {"ωB97M-V": 4.08, "PBE0-D3(BJ)": 4.03, "r²SCAN-D4": 4.22, "B2GP-PLYP-D3(BJ)": 4.0, "CCSD(T)": 4.06}, "agreement": "They agree on its sign, and span 0.22 eV (5% of ωB97M-V's).", "of_which_eV": {"zero-point": -0.03, "spin–orbit": -0.1}}, {"dissociative ionisation": "e⁻ + IrMeF → IrMe⁺ + F + 2 e⁻", "eV": {"ωB97M-V": 12.37, "PBE0-D3(BJ)": 12.24, "r²SCAN-D4": 12.52, "B2GP-PLYP-D3(BJ)": 12.34, "CCSD(T)": 12.39}, "agreement": "They agree on its sign, and span 0.28 eV (2% of ωB97M-V's).", "of_which_eV": {"zero-point": -0.04, "spin–orbit": -0.09}, "dissociation_energy_of_IrMeF⁺_into_these_in_ωB97M-V_eV": 3.67}, {"dissociative ionisation": "e⁻ + IrMeF → IrMe + F⁺ + 2 e⁻", "eV": {"ωB97M-V": 21.51, "PBE0-D3(BJ)": 21.46, "r²SCAN-D4": 21.74, "B2GP-PLYP-D3(BJ)": 21.37, "CCSD(T)": 21.39}, "agreement": "They agree on its sign, and span 0.37 eV (2% of ωB97M-V's).", "of_which_eV": {"zero-point": -0.03, "spin–orbit": -0.1}, "dissociation_energy_of_IrMeF⁺_into_these_in_ωB97M-V_eV": 12.8}, {"dissociative attachment": "e⁻ + IrMeF → IrMe⁻ + F", "eV": {"ωB97M-V": 3.1, "PBE0-D3(BJ)": 2.96, "r²SCAN-D4": 3.12, "B2GP-PLYP-D3(BJ)": 2.96, "CCSD(T)": 2.85}, "agreement": "They agree on its sign, and span 0.27 eV (9% of ωB97M-V's).", "of_which_eV": {"zero-point": -0.07, "spin–orbit": 0.07}, "dissociation_energy_of_IrMeF⁻_into_these_in_ωB97M-V_eV": 5.17}, {"dissociative attachment": "e⁻ + IrMeF → IrMe + F⁻", "eV": {"ωB97M-V": 0.74, "PBE0-D3(BJ)": 0.81, "r²SCAN-D4": 0.93, "B2GP-PLYP-D3(BJ)": 0.64, "CCSD(T)": 0.72}, "agreement": "They agree on its sign, and span 0.29 eV (39% of ωB97M-V's).", "of_which_eV": {"zero-point": -0.03, "spin–orbit": -0.1}, "dissociation_energy_of_IrMeF⁻_into_these_in_ωB97M-V_eV": 2.81}, {"ion pair": "e⁻ + IrMeF → IrMe⁺ + F⁻ + e⁻", "eV": {"ωB97M-V": 9.04, "PBE0-D3(BJ)": 9.02, "r²SCAN-D4": 9.23, "B2GP-PLYP-D3(BJ)": 8.99, "CCSD(T)": 9.05}, "agreement": "They agree on its sign, and span 0.24 eV (3% of ωB97M-V's).", "of_which_eV": {"zero-point": -0.04, "spin–orbit": -0.09}}]}], "notes": ["In ωB97M-V the lowest dissociative ionisation here is e⁻ + IrMeF → IrF⁺ + CH3 + 2 e⁻, at 12.09 eV. It's the lowest in the other methods too.", "In ωB97M-V the lowest dissociative attachment here is e⁻ + IrMeF → IrMe + F⁻, at 0.74 eV. It's the lowest in the other methods too."]}, "structures": [{"species": "IrMeF", "spin": "doublet", "⟨S²⟩_in_ωB97M-V": 0.75, "spins_relaxed": ["doublet", "quartet"], "electronic_energies_of_other_low_spins_over_this_one_eV": {"quartet": {"ωB97M-V": 0.1, "PBE0-D3(BJ)": 0.16, "r²SCAN-D4": 0.11, "B2GP-PLYP-D3(BJ)": 0.21}}, "starts_relaxed": {"by the learned potential": 50, "by DFT": 10}, "in_ωB97X-D3(BJ)": {"parts": [{"part": "Ir", "count": 1, "Hirshfeld_charge_e": 0.23, "Hirshfeld_spin": 0.99}, {"part": "Me", "count": 1, "distances_Å": {"Ir–C": 1.897}, "Hirshfeld_charge_e": 0.04, "Hirshfeld_spin": 0.0}, {"part": "F", "count": 1, "distances_Å": {"Ir–F": 1.883}, "Hirshfeld_charge_e": -0.27, "Hirshfeld_spin": 0.01}], "angles_degrees": {"C–Ir–F": [140]}, "zero_point_energy_eV": 0.982, "harmonic_wavenumbers_cm⁻¹": "151 294 586 650 677 885 1226 1338 1488 2299 3096 3158", "atoms_Å": "Ir 0.000 0.000 0.000; C -0.904 0.414 -1.615; H -1.899 0.863 -1.623; H -0.667 -0.084 -2.557; H -0.104 1.282 -1.439; F 0.002 -1.321 1.342"}}, {"species": "IrMeF⁺", "spin": "singlet", "spins_relaxed": ["singlet", "triplet", "quintet"], "electronic_energies_of_other_low_spins_over_this_one_eV": {"triplet": {"ωB97M-V": 0.52, "PBE0-D3(BJ)": 0.58, "r²SCAN-D4": 0.83, "B2GP-PLYP-D3(BJ)": 1.0}}, "starts_relaxed": {"by the learned potential": 64, "by DFT": 15}, "in_ωB97X-D3(BJ)": {"parts": [{"part": "Ir", "count": 1, "Hirshfeld_charge_e": 0.58}, {"part": "Me", "count": 1, "distances_Å": {"Ir–C": 1.709}, "Hirshfeld_charge_e": 0.53}, {"part": "F", "count": 1, "distances_Å": {"Ir–F": 1.807}, "Hirshfeld_charge_e": -0.12}], "angles_degrees": {"C–Ir–F": [146]}, "zero_point_energy_eV": 0.908, "harmonic_wavenumbers_cm⁻¹": "182 297 624 687 775 819 992 1019 1394 2186 2438 3231", "atoms_Å": "Ir 0.000 0.000 0.000; C -1.285 0.076 -1.125; H -2.232 0.194 -1.648; H -0.268 -0.273 -1.755; H 0.363 1.441 -0.420; F 0.479 0.055 1.742"}}, {"species": "IrMeF⁻", "spin": "singlet", "spins_relaxed": ["singlet", "triplet"], "electronic_energies_of_other_low_spins_over_this_one_eV": {"triplet": {"ωB97M-V": -0.08, "PBE0-D3(BJ)": 0.07, "r²SCAN-D4": 0.22, "B2GP-PLYP-D3(BJ)": 0.39}}, "starts_relaxed": {"by the learned potential": 40, "by DFT": 12}, "in_ωB97X-D3(BJ)": {"parts": [{"part": "Ir", "count": 1, "Hirshfeld_charge_e": -0.18}, {"part": "Me", "count": 1, "distances_Å": {"Ir–C": 1.825}, "Hirshfeld_charge_e": -0.38}, {"part": "F", "count": 1, "distances_Å": {"Ir–F": 2.024}, "Hirshfeld_charge_e": -0.44}], "angles_degrees": {"C–Ir–F": [166]}, "zero_point_energy_eV": 0.881, "harmonic_wavenumbers_cm⁻¹": "74 125 455 478 618 840 889 977 1469 2402 2903 2976", "atoms_Å": "Ir 0.000 0.000 0.000; C -0.336 0.502 -1.722; H -0.748 1.442 -2.125; H -0.121 -0.190 -2.564; H -0.544 1.407 0.282; F 0.521 -0.974 1.696"}}], "notes_on_the_results": {"doubts": ["ωB97M-V is 0.45 eV from CCSD(T) for the adiabatic electron affinity, so the main value is unsure.", "The spin–orbit shift, which is only rough for a transition metal's ions, is 0.38 eV for e⁻ + IrMeF → IrF + CH3⁺ + 2 e⁻ (and over 0.3 eV for the adiabatic electron affinity and 2 more thresholds).", "The quartet of IrMeF lies too close to its doublet to be sure of its spin.", "The methods disagree on the spin of IrMeF⁻: the triplet is lower in ωB97M-V, by up to 0.08 eV. The relaxed IrMeF⁻ is taken as the singlet in every method.", "In the reference determinant of B2GP-PLYP-D3(BJ), IrMe⁻ is a mixture of spins (⟨S²⟩ is 0.98, against 0.75 for a pure doublet), which makes B2GP-PLYP-D3(BJ) less sure.", "In the reference determinant of B2GP-PLYP-D3(BJ), IrMeF at the anion's structure is a mixture of spins (⟨S²⟩ is 0.97, against 0.75 for a pure doublet), which makes B2GP-PLYP-D3(BJ) less sure."]}, "run_times": ["search over shapes, conformers and spins, with the learned potential OrbMol-v2, 2 runs (5 to 6 atoms): 16 to 31 s each on 4 vCPUs (AMD EPYC).", "ωB97X-D3(BJ) relaxations of a neutral species, with its vibrations, and its single points in four functionals and with spin–orbit coupling, and its ions at that structure, its Hartree–Fock orbitals and its dipole in small fields, in PySCF, 5 runs (1 to 6 atoms): 14 to 1,097 s each on 4 vCPUs (AMD EPYC).", "CCSD(T) in a quadruple-zeta basis, in PySCF, 12 runs (2 to 6 atoms): 92 to 457 s each on 8 vCPUs (AMD EPYC, Intel Xeon).", "search over the ions' shapes, conformers and spins, with the learned potential OrbMol-v2, 3 runs (4 to 6 atoms): 20 to 69 s each on 4 vCPUs (AMD EPYC).", "ωB97X-D3(BJ) relaxations of a cation, with its vibrations, and its single points in four functionals and with spin–orbit coupling, in PySCF, 5 runs (1 to 6 atoms): 10 to 768 s each on 4 vCPUs (AMD EPYC).", "ωB97X-D3(BJ) relaxations of an anion, with its vibrations, and its single points in four functionals and with spin–orbit coupling, in PySCF, 5 runs (1 to 6 atoms): 13 to 765 s each on 4 vCPUs (AMD EPYC).", "ωB97X-D3(BJ) relaxations of an anion, with a single point in ωB97M-V, in PySCF (6 atoms): 105 s on 4 vCPUs (AMD EPYC).", "CCSD(T) in a quadruple-zeta basis, in PySCF, 6 runs (1 to 4 atoms): 7 to 14 s each on 4 vCPUs (AMD EPYC)."]}